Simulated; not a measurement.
{"formula": "La4Ag2N", "space_group": "C2/m", "property": "relaxed structure and formation energy", "method": {"name": "r²SCAN", "program": "dft", "known_error": "On alloys and other crystals with few anions or none in our tests, it missed measured formation enthalpies by 0.05 eV per atom and volumes by 1.5% on average. Its competing phases and elements may have used any of our builds. Put on one zero, their energies agreed within 0.13 meV per atom in nine of ten, but about one magnetic run in fifty ended in another state."}, "notes": ["A learned potential took the relaxation's first steps, and DFT finished it. No distortion of lower symmetry was looked for, except any that an order of spins or orbitals brings, so the crystal may be unstable against one.", "The hull is built from a list of measured and predicted phases of these elements, in the same method. Most of those were relaxed by a learned potential and then loosely by DFT, which in a few left the potential's cell as it was.", "In our tests the cohesive energies of 22 transition metals missed by 0.4 eV per atom on average, and a compound carries its elements' errors in proportion.", "The states at the Fermi level are averaged over about 0.1 eV.", "A label such as La1 counts that element's sites, in the structure's order.", "The formation energy is relative to double hcp La, fcc Ag and N₂ molecules.", "Our list of phases has no other structure of this formula, so none was compared."], "caution": "Some of these results are doubtful; see the notes after them.", "structure": {"cell": {"a": 13.617, "b": 3.938, "c": 8.652, "beta": 125.29}, "sites": [["La", "4i", 0.0853, 0, 0.3485], ["La", "4i", 0.3548, 0, 0.9388], ["Ag", "4i", 0.375, 0, 0.33], ["N", "2a", 0, 0, 0]], "relaxed_in": "r²SCAN", "before_relaxation": {"source": "a calculated one from the Alexandria database", "space_group": "C2/m", "cell": {"a": 13.309, "b": 3.97, "c": 8.67, "beta": 124.04}, "sites": [["La", "4i", 0.0813, 0, 0.3358], ["La", "4i", 0.3529, 0, 0.9392], ["Ag", "4i", 0.3717, 0, 0.3354], ["N", "2a", 0, 0, 0]]}}, "values": {"formation_energy_eV_per_atom": -0.604, "energy_above_hull_meV_per_atom": 13, "cohesive_energy_eV_per_atom": 4.35, "band_gap_eV": 0.0, "states_at_fermi_level_per_eV_per_atom": 0.69, "unenhanced_sommerfeld_coefficient_mJ_per_K2_per_mol_of_atoms": 1.62, "density_g_per_cm3": 6.89, "volume_Å3_per_atom": 27.05, "magnetic_order": "ferromagnetic", "kind_of_order_is_decided_in_this_method": false, "net_moment_μB_per_formula_unit": 0.95, "dimensions_of_bonding": 3, "is_polar": false, "nearest_neighbours_Å": {"La–N": 2.53, "Ag–Ag": 2.94}, "neighbours": {"La1": "1 N at 2.53 Å, 4 Ag (2 at 3.19 and 2 at 3.40 Å) and 6 La (2 at 3.62, 2 at 3.67 and 2 at 3.94 Å)", "La2": "2 N at 2.62 Å (98° apart), 3 Ag (1 at 3.23 and 2 at 3.27 Å) and 7 La at 3.45 to 3.94 Å", "Ag": "1 Ag at 2.94 Å and 7 La at 3.19 to 3.40 Å", "N": "6 La (2 at 2.53 and 4 at 2.62 Å) [NLa₆ octahedron, angles 82 to 98°]"}, "lowest_mixture_of_other_formulas": [{"formula": "La3AgN", "space_group": "Pnma", "share_of_atoms": 0.714, "formation_energy_eV_per_atom": -0.757, "structure_is_by_analogy": true}, {"formula": "LaAg", "space_group": "Pnma", "share_of_atoms": 0.286, "formation_energy_eV_per_atom": -0.268, "structure_is_by_analogy": true}], "energy_above_that_mixture_meV_per_atom": 13}, "notes_on_the_results": {"notes": ["The relaxed crystal is itself among the listed phases, one from Alexandria.", "The magnetic order is undecided, since a rougher run with opposed spins, which are slight within the atomic spheres, ended near or below parallel spins and wasn't followed up. DFT often gives a metal weak moments that the real one lacks, so this one's may not be real."]}, "run_times": {"relaxation_and_ground_state": ["The learned potential PET-MAD, first guess at the structure, which DFT may not use (7 atoms): 14 s on 4 vCPUs (AMD EPYC).", "r²SCAN single point, 10 runs (7 atoms): from 8 s (200 k-points, light settings) to 2.0 min (540 k-points, spin-polarised) on 4 vCPUs, summing to 9.6 min.", "r²SCAN single point, 2 runs (14 atoms, 96 k-points, spin-polarised, light settings): 40 to 88 s each on 16 vCPUs.", "r²SCAN relaxation (7 atoms, 240 k-points, spin-polarised, 7 steps): 44 s on 16 vCPUs (AMD EPYC).", "r²SCAN relaxation (7 atoms, 225 k-points, 7 steps): 27 s on 4 vCPUs (Intel Xeon 6975P-C).", "r²SCAN single point with band energies (7 atoms, 540 k-points, bands at 315 k-points, spin-polarised): 55 s on 16 vCPUs (AMD EPYC).", "Together these used 1.7 vCPU-hours."]}}